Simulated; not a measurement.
{"material": "amorphous Nb₂Zr₂O₉ on monolayer WSe₂", "family": "amorphous insulators on monolayer channels", "design": {"channel": "WSe2", "host": "Zr", "guest": "Nb", "share": 0.5, "nitrogen": 0}, "what": "one cell of amorphous Nb₂Zr₂O₉", "formula": "Nb16Zr16O72", "method": "Quenched from the melt with the learned potential PET-MAD, which also gave the vibrations, and relaxed with its cell in r²SCAN (our DFT code). The gap with vibrations is from one snapshot, so its difference from the gap at rest is noisy. A gap is at Γ. It passes over one filled level for every 20 anions, and up to as many empty ones that are spread over fewer than ten atoms. The number of empty levels that are passed over is 1 in r²SCAN, 1 in HSE06, and in dielectric-dependent PBE0 1 at rest and 3 in the snapshot. So those four gaps may not all end on the same level. With 1 empty level passed over in each, and the same filled ones, the gaps would be 3.86, 4.90, 5.47 and 4.72 eV. Our DFT code is version 0.2.0, and VASP is version 6.6.1, in our patched build r10. PET-MAD gives forces in two ways, as the gradient of its energy and by a quicker direct prediction, which needn't agree with it. This cell was quenched with the gradient, and the glasses in the method's own check against measurements with the direct forces. The optical permittivity is from r²SCAN in VASP.", "check_against_measurements": {"summary": "This method failed its check, against 20 barriers for holes by photoemission on MoS₂ and WS₂ of one or more layers. A change of insulator was 1.31 eV off (root mean square), where 0.5 was allowed and predicting no change gives 1.28. The values were 1.0 eV off, and the worst, one each of TiO₂ and ZnO, 2.5 eV. Three changes of channel on silica were 0.95 eV off, against 0.57. Six conduction edges by internal photoemission were from 0.4 eV too low to 1.4 eV too high. These figures are from before hydrogen was tethered to the anions in the melt. The channel's gap, which the barrier for electrons subtracts, is unchecked, as are the density, the permittivity and the bonds.", "properties": {}}, "caveats": ["By our own rule, a cell is partly crystallised if its cations' strongest Bragg peak is over half a perfect crystal's. Glassy ones have 0.15 to 0.4 of it, and some lie between.", "The hybrid's gaps of these glasses can miss those of real films by about 2 eV either way. Silica's is 9.9 eV against a measured 8.9 (Afanas'ev and Stesmans, 2000)."], "quench_ps": 14.1, "partly_crystallised": false, "density_g_cm3": 4.551, "optical_permittivity_zz": 4.374, "gap_ev": {"r2scan": 3.864, "hse06": 4.895, "dielectric_dependent_pbe0": 5.47, "dielectric_dependent_pbe0_with_vibrations": 5.074}, "cations": {"Nb": {"anions_around": 5.5, "median_bond_angstrom": 1.931}, "Zr": {"anions_around": 6.375, "median_bond_angstrom": 2.128}}, "largest_force_left_ev_angstrom": 0.031, "structure_from_learned_potential": {"lattice_angstrom": [[11.473, 0.0, 0.0], [0.0, 11.473, 0.0], [0.0, 0.0, 11.473]], "sites_fractional": [["Nb", 0.4292, 0.3736, 0.081], ["O", 0.5915, 0.8119, 0.5065], ["O", 0.7803, 0.463, 0.0915], ["Nb", 0.8668, 0.2363, 0.3294], ["O", 0.3564, 0.4603, 0.4929], ["O", 0.3118, 0.2214, 0.1645], ["O", 0.1783, 0.8145, 0.6503], ["O", 0.0032, 0.7916, 0.4303], ["O", 0.9099, 0.0858, 0.9404], ["O", 0.725, 0.2744, 0.922], ["O", 0.544, 0.4592, 0.0207], ["O", 0.2864, 0.5769, 0.7626], ["O", 0.9508, 0.4681, 0.5141], ["O", 0.3289, 0.9284, 0.0959], ["Zr", 0.9372, 0.9664, 0.4114], ["Nb", 0.0673, 0.7532, 0.9938], ["O", 0.9779, 0.3465, 0.2566], ["O", 0.0013, 0.7384, 0.8403], ["Nb", 0.5367, 0.7337, 0.8128], ["Zr", 0.1784, 0.7895, 0.4672], ["O", 0.5191, 0.617, 0.6892], ["Nb", 0.3883, 0.1856, 0.7849], ["Zr", 0.69, 0.1824, 0.0638], ["O", 0.1941, 0.8724, 0.2937], ["O", 0.577, 0.5343, 0.4924], ["O", 0.396, 0.2479, 0.9468], ["O", 0.7288, 0.3123, 0.3564], ["Zr", 0.6431, 0.1926, 0.4607], ["O", 0.2173, 0.1966, 0.3675], ["O", 0.3069, 0.4615, 0.0018], ["O", 0.8177, 0.8209, 0.9111], ["O", 0.1275, 0.6312, 0.5257], ["Zr", 0.6901, 0.9556, 0.6151], ["Nb", 0.0209, 0.4343, 0.8799], ["O", 0.875, 0.509, 0.87], ["O", 0.685, 0.7876, 0.7102], ["O", 0.9039, 0.9119, 0.2542], ["O", 0.126, 0.2467, 0.6067], ["Zr", 0.6942, 0.2502, 0.7372], ["Nb", 0.9485, 0.6307, 0.4628], ["O", 0.3735, 0.3244, 0.7046], ["Nb", 0.4686, 0.895, 0.4279], ["Zr", 0.9339, 0.0277, 0.1357], ["Zr", 0.2675, 0.9135, 0.7772], ["O", 0.0397, 0.9018, 0.0448], ["O", 0.1174, 0.0083, 0.8168], ["Nb", 0.7138, 0.9385, 0.9298], ["O", 0.4458, 0.8218, 0.282], ["O", 0.584, 0.8433, 0.9335], ["Zr", 0.1128, 0.6568, 0.712], ["Zr", 0.6971, 0.4665, 0.9306], ["Nb", 0.2969, 0.808, 0.1954], ["Zr", 0.4161, 0.087, 0.0477], ["O", 0.6048, 0.3143, 0.5847], ["O", 0.1901, 0.4139, 0.2875], ["O", 0.7594, 0.0047, 0.0782], ["O", 0.5366, 0.1522, 0.7559], ["O", 0.2162, 0.7693, 0.8753], ["O", 0.4157, 0.4538, 0.2286], ["O", 0.1025, 0.9847, 0.492], ["O", 0.7912, 0.0935, 0.3798], ["O", 0.4829, 0.2475, 0.3914], ["O", 0.9564, 0.5825, 0.3094], ["O", 0.4693, 0.053, 0.2262], ["O", 0.0714, 0.2714, 0.8511], ["O", 0.3383, 0.0426, 0.8912], ["O", 0.5719, 0.0259, 0.4864], ["Zr", 0.1269, 0.2513, 0.2241], ["O", 0.7196, 0.0175, 0.7875], ["O", 0.7498, 0.5733, 0.6651], ["O", 0.4424, 0.6622, 0.9314], ["O", 0.0973, 0.1391, 0.0763], ["O", 0.3046, 0.0754, 0.6729], ["O", 0.0096, 0.1154, 0.2855], ["O", 0.114, 0.569, 0.9038], ["O", 0.5397, 0.2485, 0.1264], ["O", 0.2207, 0.7021, 0.082], ["O", 0.8357, 0.1905, 0.1613], ["O", 0.7284, 0.1349, 0.6037], ["O", 0.273, 0.6635, 0.3343], ["O", 0.0645, 0.4634, 0.7152], ["O", 0.835, 0.9212, 0.5455], ["Nb", 0.3086, 0.5032, 0.3468], ["Zr", 0.4912, 0.4448, 0.6294], ["O", 0.4306, 0.8425, 0.7538], ["O", 0.6765, 0.6304, 0.8794], ["O", 0.9737, 0.6553, 0.0777], ["O", 0.5749, 0.0678, 0.9875], ["Nb", 0.9882, 0.3404, 0.6071], ["O", 0.8684, 0.3056, 0.7115], ["Nb", 0.6595, 0.6512, 0.5607], ["Nb", 0.059, 0.1214, 0.9145], ["Zr", 0.2045, 0.114, 0.5288], ["Nb", 0.291, 0.6041, 0.9181], ["O", 0.9457, 0.6735, 0.6467], ["O", 0.0358, 0.4036, 0.0427], ["O", 0.3525, 0.0369, 0.4297], ["O", 0.9398, 0.2404, 0.4795], ["Nb", 0.3833, 0.1558, 0.3125], ["O", 0.3536, 0.8269, 0.5086], ["O", 0.7893, 0.6719, 0.4573], ["Zr", 0.8299, 0.685, 0.7872], ["Zr", 0.9317, 0.4974, 0.156], ["O", 0.6079, 0.4043, 0.7805]]}, "structure_after_r2scan": {"lattice_angstrom": [[11.673, 0.154, -0.226], [0.154, 11.196, -0.09], [-0.226, -0.09, 11.448]], "sites_fractional": [["Nb", 0.4341, 0.3753, 0.0842], ["O", 0.5831, 0.8089, 0.5072], ["O", 0.7824, 0.4633, 0.0949], ["Nb", 0.8695, 0.2479, 0.3353], ["O", 0.3536, 0.4598, 0.4928], ["O", 0.3137, 0.2227, 0.1629], ["O", 0.1789, 0.8102, 0.6477], ["O", 0.0004, 0.7951, 0.4327], ["O", 0.9113, 0.082, 0.9364], ["O", 0.7243, 0.2679, 0.9264], ["O", 0.5509, 0.4534, 0.0262], ["O", 0.2803, 0.5701, 0.7589], ["O", 0.9449, 0.4599, 0.5079], ["O", 0.3236, 0.9329, 0.0976], ["Zr", 0.9351, 0.9765, 0.4148], ["Nb", 0.0711, 0.7518, 0.9912], ["O", 0.9775, 0.3539, 0.2651], ["O", 0.0015, 0.7342, 0.8372], ["Nb", 0.5393, 0.7317, 0.8108], ["Zr", 0.1756, 0.7902, 0.4653], ["O", 0.5198, 0.615, 0.6845], ["Nb", 0.3914, 0.1839, 0.7854], ["Zr", 0.6882, 0.1865, 0.0718], ["O", 0.1903, 0.8811, 0.2929], ["O", 0.5747, 0.5269, 0.4894], ["O", 0.4024, 0.2477, 0.9493], ["O", 0.7346, 0.3257, 0.3677], ["Zr", 0.6469, 0.1945, 0.4539], ["O", 0.2191, 0.2048, 0.3648], ["O", 0.3133, 0.463, 0.001], ["O", 0.8198, 0.8193, 0.9126], ["O", 0.1204, 0.627, 0.524], ["Zr", 0.6904, 0.9515, 0.6087], ["Nb", 0.0251, 0.4324, 0.8876], ["O", 0.8774, 0.5059, 0.8788], ["O", 0.686, 0.7839, 0.7062], ["O", 0.9102, 0.917, 0.2548], ["O", 0.1268, 0.2547, 0.6089], ["Zr", 0.6955, 0.2398, 0.7389], ["Nb", 0.9435, 0.6353, 0.4646], ["O", 0.3757, 0.3235, 0.7031], ["Nb", 0.4628, 0.8987, 0.4247], ["Zr", 0.9385, 0.0328, 0.1376], ["Zr", 0.2692, 0.9134, 0.7733], ["O", 0.0451, 0.9062, 0.041], ["O", 0.1172, 0.0016, 0.8132], ["Nb", 0.717, 0.9427, 0.9278], ["O", 0.439, 0.8117, 0.2826], ["O", 0.5906, 0.8461, 0.928], ["Zr", 0.1106, 0.654, 0.7078], ["Zr", 0.697, 0.464, 0.9327], ["Nb", 0.2916, 0.8128, 0.1967], ["Zr", 0.419, 0.0843, 0.0522], ["O", 0.603, 0.308, 0.5873], ["O", 0.1886, 0.4228, 0.279], ["O", 0.7659, 0.0098, 0.0772], ["O", 0.5353, 0.1459, 0.7524], ["O", 0.2151, 0.7676, 0.8729], ["O", 0.4147, 0.4609, 0.2304], ["O", 0.1047, 0.9873, 0.4921], ["O", 0.7879, 0.0994, 0.3688], ["O", 0.4862, 0.2578, 0.3883], ["O", 0.9482, 0.5896, 0.3088], ["O", 0.4667, 0.0456, 0.2385], ["O", 0.0694, 0.2662, 0.8538], ["O", 0.3411, 0.041, 0.8923], ["O", 0.5749, 0.0264, 0.4781], ["Zr", 0.123, 0.2574, 0.2199], ["O", 0.7196, 0.0232, 0.7856], ["O", 0.7501, 0.5644, 0.6639], ["O", 0.4461, 0.6586, 0.9229], ["O", 0.0969, 0.1378, 0.0786], ["O", 0.3007, 0.0743, 0.674], ["O", 0.0118, 0.1225, 0.2852], ["O", 0.1211, 0.5641, 0.9101], ["O", 0.5373, 0.2426, 0.1394], ["O", 0.2239, 0.7015, 0.0803], ["O", 0.8368, 0.1994, 0.1655], ["O", 0.7319, 0.1309, 0.5982], ["O", 0.2645, 0.6683, 0.3384], ["O", 0.0541, 0.4624, 0.7203], ["O", 0.8304, 0.9186, 0.5365], ["Nb", 0.3071, 0.5059, 0.3456], ["Zr", 0.4899, 0.4409, 0.6263], ["O", 0.4305, 0.842, 0.7509], ["O", 0.6801, 0.6305, 0.8781], ["O", 0.9808, 0.6579, 0.0757], ["O", 0.5764, 0.0664, 0.9942], ["Nb", 0.9816, 0.3373, 0.6099], ["O", 0.8634, 0.3012, 0.7089], ["Nb", 0.6581, 0.6451, 0.5571], ["Nb", 0.058, 0.1119, 0.9158], ["Zr", 0.2036, 0.1211, 0.5252], ["Nb", 0.295, 0.6053, 0.9136], ["O", 0.9404, 0.6722, 0.6434], ["O", 0.0407, 0.3962, 0.0519], ["O", 0.355, 0.0493, 0.4366], ["O", 0.9426, 0.2155, 0.4856], ["Nb", 0.3836, 0.1631, 0.314], ["O", 0.3494, 0.8355, 0.5044], ["O", 0.7833, 0.6698, 0.4577], ["Zr", 0.8304, 0.6795, 0.7867], ["Zr", 0.9327, 0.5026, 0.1558], ["O", 0.6086, 0.4008, 0.7833]]}, "run_times": ["r²SCAN and HSE06 on the channel in our DFT code, 2 runs (3 to 12 atoms): 24 to 45 s each on 16 vCPUs (AMD EPYC, Intel Xeon).", "melt and quench of the film with PET-MAD, 16 runs (129 atoms): 1,500 to 3,827 s each on 4 vCPUs (AMD EPYC, Intel Xeon).", "relaxation of the sheet on the film with PET-MAD and D3, 16 runs (165 atoms): 243 to 749 s each on 4 vCPUs (AMD EPYC, Intel Xeon).", "r²SCAN+rVV10 relaxation of the stack in our DFT code, 16 runs (165 atoms): 70 to 288 s each on 16 vCPUs (AMD EPYC, Intel Xeon).", "melt, quench and vibrations of the glass with PET-MAD, on its energy's gradient, 6 runs (104 atoms): 2,337 to 2,603 s each on 4 vCPUs (Intel Xeon).", "r²SCAN relaxation of the glass in our DFT code, 6 runs (104 atoms): 203 to 690 s each on 16 vCPUs (AMD EPYC, Intel Xeon).", "levels of the glass in our DFT code, once with HSE06 and twice with dielectric-dependent PBE0, 6 runs (104 atoms): 228 to 450 s each on 16 vCPUs (AMD EPYC, Intel Xeon)."]}